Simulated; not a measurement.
{"formula": "Ba2NiTeO6", "space_group": "R-3m", "property": "electric field gradients and quadrupole couplings", "method": {"name": "r²SCAN+U (U = 2.4 eV on Ni)", "program": "our DFT code", "known_error": "In our tests on 74 crystals, none a known magnet or with a U, 83 quadrupole couplings lay typically 10% from the measured ones, but small ones can be far off, and in four salts with nearly degenerate d orbitals Fe's Mössbauer splittings were mostly 1.6 to 3 times too large."}, "notes": ["The gradients are for atoms at rest. Vzz is the tensor's principal value of largest size. A coupling is the size of eQVzz/h, for the isotope's tabulated quadrupole moment Q (Stone, IAEA, INDC(NDS)-0833, 2021). A site's number counts its element's sites in the structure's order.", "Spin–orbit coupling is left out, which can move the gradients at and beside Te. In our tests it moved some heavy elements' by next to nothing, and Bi's in Bi₂Se₃ by over half.", "The gradient at Ni is less sure than the known error says. In our repeats of gradients over 0.3 × 10²¹ V/m² that passed our other checks, our DFT code's and VASP's sizes differed by over a quarter at 17 of 48 sites of Ni and 12 of 44 of Ir, against 4% of all others.", "The gradients are those of the magnetic state, whose order, uneven filling of the orbitals or slight distortion can give a site a gradient or an asymmetry that the structure's symmetry forbids. Where it makes a site's atoms differ, the largest is given. An NQR line leaves out the hyperfine field of that order, which would split it.", "The remaining notes are on the crystal's structure and ground state.", "In our tests on oxides of divalent Mn or Ni, the gap in r²SCAN with a U was mostly too narrow, by up to 1.8 eV.", "r²SCAN+U can choose the wrong magnetic order, or give one to a crystal that really has none."], "structure": {"cell": {"a": 5.815, "c": 28.67}, "sites": [["Ba", "6c", 0, 0, 0.1261], ["Ba", "6c", 0, 0, 0.2841], ["Ni", "6c", 0, 0, 0.4062], ["Te", "3a", 0, 0, 0], ["Te", "3b", 0, 0, 0.5], ["O", "18h", 0.1523, 0.8477, 0.4591], ["O", "18h", 0.1557, 0.8443, 0.0391]], "relaxed_in": "r²SCAN+U (U = 2.4 eV on Ni)", "starting_structure": "a measured one from the Crystallography Open Database"}, "values": {"sites": {"Ba1": {"Vzz_1e21_V_per_m2": 1.85, "asymmetry": 0.01, "isotope": "137Ba", "quadrupole_coupling_size_MHz": 10.6, "highest_NQR_line_MHz": 5.28}, "Ba2": {"Vzz_1e21_V_per_m2": 4.64, "asymmetry": 0.01, "isotope": "137Ba", "quadrupole_coupling_size_MHz": 26.5, "highest_NQR_line_MHz": 13.2}, "Ni": {"Vzz_1e21_V_per_m2": 0.47, "asymmetry": 0.0, "isotope": "61Ni", "quadrupole_coupling_size_MHz": 1.86, "highest_NQR_line_MHz": 0.928}, "Te1": {"Vzz_1e21_V_per_m2": 1.48, "asymmetry": 0.08}, "Te2": {"Vzz_1e21_V_per_m2": -1.54, "asymmetry": 0.0}, "O1": {"Vzz_1e21_V_per_m2": 9.1, "asymmetry": 0.52, "Vzz_axis": "towards a neighbouring Te", "isotope": "17O", "quadrupole_coupling_size_MHz": 5.63, "highest_NQR_line_MHz": 1.61}, "O2": {"Vzz_1e21_V_per_m2": 12.7, "asymmetry": 0.03, "Vzz_axis": "along its bonds to Ni and Te", "isotope": "17O", "quadrupole_coupling_size_MHz": 7.88, "highest_NQR_line_MHz": 2.36}}}, "ground_state": {"method": "r²SCAN+U", "program": "our DFT code", "energy_above_hull_meV_per_atom": 0, "magnetic_order": "antiferromagnetic"}, "notes_on_the_results": {"notes": ["By Löwdin's projections, O1's p orbital along the axis of Vzz holds 1.52 electrons, and the two across it 1.77 each on average; O2's p orbital along the axis of Vzz holds 1.51 electrons, and the two across it 1.80 each on average. These counts move charge from anions to cations, so they compare only between sites with like neighbours, and to about 0.03 electron. They can explain a change of tens of percent in a gradient, but no smaller one."]}, "run_times": {"this_property": ["Our DFT code, r²SCAN+U single point with electric field gradients (40 atoms, 100 k-points, spin-polarised): 2.2 min on 16 vCPUs (Intel Xeon).", "Our DFT code, r²SCAN+U single point (40 atoms, 100 k-points, spin-polarised): 2.4 min on 16 vCPUs (Intel Xeon).", "Together these used 74 vCPU-minutes."]}}